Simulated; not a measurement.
{"formula": "LaRh3B", "space_group": "Pm-3m", "property": "magnetocrystalline anisotropy and orbital moments", "method": {"name": "r²SCAN with spin–orbit coupling, by second variation with a local stand-in for r²SCAN's exchange–correlation kernel in the spins' response", "program": "dft", "known_error": "We haven't tested its orbital moments against measurements."}, "notes": ["Orbital moments are means over a site's atoms, within atomic spheres, in second variation, and positive where parallel to the atom's spin.", "The finest k-mesh has 500 points, with 55 empty bands and a smearing of 0.1 eV."], "caution": "The crystal's structure or ground state is in some doubt; see the notes after the results.", "values": {"anisotropy_constant_MJ_per_m3": null, "spin_magnetisation_T": 0.08, "orbital_moments_μB": {"spins along a": {"Rh": 0.012}}}, "structure": {"cell": {"a": 4.258}, "sites": [["La", "1a", 0, 0, 0], ["Rh", "3c", 0, 0.5, 0.5], ["B", "1b", 0.5, 0.5, 0.5]], "relaxed_in": "r²SCAN", "starting_structure": "a measured one from the Crystallography Open Database"}, "ground_state": {"method": "r²SCAN", "program": "dft", "energy_above_hull_meV_per_atom": 0, "magnetic_order": "ferromagnetic", "kind_of_order_is_decided_in_this_method": false}, "notes_on_the_results": {"notes": ["Spin–orbit coupling is added to the collinear state by second variation. In r²SCAN the spin moments within atomic spheres are Rh 0.20 μB.", "The crystal and its order are cubic, so to second order in the coupling no direction is favoured. The fourth-order constant that is left isn't calculated. In a metal it is usually some hundredths of a MJ/m³, but can be much more where an atom has a large orbital moment.", "The remaining notes are on the crystal's structure and ground state.", "The magnetic order is undecided, since the lowest states are too close to rank with confidence. DFT often gives a metal weak moments that the real one lacks, so this one's may not be real."]}, "run_times": {"this_property": ["r²SCAN single point with force-theorem magnetic anisotropy (5 atoms, 500 k-points, spin-polarised): 24 s on 4 vCPUs (Intel Xeon)."]}}